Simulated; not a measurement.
{"formula": "Li5IrO4", "space_group": "C2/m", "property": "effective masses", "method": {"name": "r²SCAN without spin–orbit coupling or phonons, as the bare bands' conductivity masses, averaged over each edge's carriers at 300 K", "program": "The DFT code and BoltzTraP2 26.3.1"}, "notes": ["A carrier's mass is the harmonic mean over directions.", "The distance to the next band is the least at one k-point, among the states within 0.1 eV of the edge.", "Spin–orbit coupling on its heavy atoms can change the masses markedly.", "The moments are held in their order, which a real crystal may have lost at 300 K. Another order, even of nearly the same energy, can halve or double a heavy mass.", "The remaining notes are on the crystal's structure and ground state.", "The magnetic orders were compared without spin–orbit coupling, which is strong on Ir, and can change which is lowest.", "r²SCAN can choose the wrong magnetic order, or give one to a crystal that really has none."], "caution": "Some of these results are doubtful; see the notes after them.", "values": {"electron_mass_mₑ": 4.9, "electron_masses_by_direction_mₑ": {"at 10° from [101]": 3.7, "along b": 4.0, "at 11° from [10−1]": 11}, "electron_density_of_states_mass_mₑ": 4.4, "effective_density_of_conduction_states_at_300_K_per_cm3": 2.3e+20, "distance_to_the_next_conduction_band_of_its_spin_eV": 0.35, "hole_mass_mₑ": 5.0, "hole_masses_by_direction_mₑ": {"at 20° from the normal to the bc plane": 3.8, "along b": 5.1, "at 20° from c": 7.2}, "hole_density_of_states_mass_mₑ": 4.6, "effective_density_of_valence_states_at_300_K_per_cm3": 2.4e+20, "distance_to_the_next_valence_band_of_its_spin_eV": 0.52}, "structure": {"cell": {"a": 4.708, "b": 9.23, "c": 4.72, "beta": 103.87}, "sites": [["Li", "2a", 0, 0, 0], ["Li", "4g", 0, 0.2855, 0], ["Li", "4h", 0, 0.2026, 0.5], ["Ir", "2d", 0, 0.5, 0.5], ["O", "8j", 0.2426, 0.3536, 0.7481]], "relaxed_in": "r²SCAN", "starting_structure": "a calculated one, made by putting other elements into a structure from the Materials Project or the Crystallography Open Database and relaxing it with the learned potential PET-OMat"}, "ground_state": {"method": "r²SCAN", "program": "dft", "energy_above_hull_meV_per_atom": 28, "magnetic_order": "antiferromagnetic"}, "notes_on_the_results": {"notes": ["The gap of these bands, 0.41 eV, is well under HSE06's, 1.66, but HSE06 can overstate the gaps of such compounds, so either may be the nearer.", "The real crystal may be a metal, without these band edges.", "The magnetic cell is twice as large as the crystal's primitive cell. That folds the bands, so the next band can be the same one, brought from another wavevector.", "The remaining notes are on the crystal's structure and ground state.", "Without a U, the gap in r²SCAN of a compound with moments on an open d shell can be several times too narrow."], "on_the_method": {"known_error": "We have no test on magnets or on bands as narrow as its electrons' and holes', whose masses depend strongly on the functional, and whose real carriers often hop as small polarons."}}, "run_times": {"this_property": ["r²SCAN single point with band energies, 4 runs (20 atoms, 216 k-points, spin-polarised): from 27 s (bands at 93 k-points) to 58 s (bands at 320 k-points) on 16 vCPUs (Intel Xeon), summing to 3.0 min.", "BoltzTraP2, band interpolation and Boltzmann transport (20 atoms, 6 bands, 305 irreducible k-points): 4 s on 4 vCPUs (AMD EPYC).", "Together these used 49 vCPU-minutes."]}}